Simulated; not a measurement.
{"formula": "FeSc(AsO4)2", "space_group": "I-4m2", "property": "phonon spectrum", "method": {"name": "harmonic phonons by finite displacements in r²SCAN+U", "program": "The DFT code for the forces and phonopy 4.13 for the interpolation, with our own scripts for the force constants and sums", "known_error": "In our tests of r²SCAN on magnetic insulators, mostly with a U, the highest optical frequency at Γ, without any longitudinal shift, was typically 1% from the measured one and at worst 35% (17 crystals), and the entropy, which lacks the spins' part, up to 22% too low (4)."}, "notes": ["The force constants are from frozen waves at 5 distinct wavevectors, on a superlattice that is at least 11 Å across.", "Its magnetic state has less symmetry than its space group, as has any distortion that comes with it, which can split modes, and where it makes two kinds of one named point, the softer is listed.", "The LO–TO splitting is from Born charges and ε∞ found by perturbation theory with PBEsol+U, on the crystal as relaxed in PBEsol+U, with a U of 3.5 eV on Fe, so the longitudinal modes and the highest frequency are less sure than the rest.", "The optical frequencies at Γ are without the shift of the longitudinal modes.", "The sums over the modes are given whether or not the crystal survives to each temperature, and leave out anharmonicity, thermal expansion and the spins' part.", "An instability between the calculated wavevectors could be missed, as could a weak one to a uniform strain.", "The Debye temperature is that of a Debye spectrum with the same mean frequency, and can lie far from the usual one, which rests on the sound waves.", "The dispersion's lines are in the reciprocal axes of the conventional cell, and run from Γ up to the wave that doubles the primitive cell. A point with * is interpolated, which is least sure for the lowest branches, and can make a real mode imaginary. At ζ = 0 the longitudinal modes have their shift for that direction. The moments make some equivalent directions unlike. Each line is only one of those, and its indices don't say which.", "Wavevectors q are in the reciprocal axes of the conventional cell.", "The remaining notes are on the crystal's structure and ground state.", "In our tests on oxides, the gap in r²SCAN with a U missed measured ones by 0.5 eV on average, and was about as often too wide as too narrow.", "r²SCAN+U can choose the wrong magnetic order, or give one to a crystal that really has none."], "values": {"has_imaginary_modes": false, "highest_frequency_cm-1": 969, "optical_frequencies_at_gamma_cm-1": [93, 129, 129, 129, 152, 152, 215, 216, 216, 222, 241, 288, 288, 294, 320, 320, 327, 327, 357, 373, 434, 434, 451, 489, 525, 767, 767, 836, 839, 839, 862, 912, 929], "highest_longitudinal_frequency_at_gamma_cm-1": 947, "frequencies_at_zone_boundary_cm-1": {"q = (1/2, 1/2, 0)": [90, 123, 139, 148, 168, 176, 178, 183, 193, 201, 211, 215, 222, 244, 250, 266, 271, 301, 305, 306, 348, 378, 400, 430, 445, 461, 501, 523, 763, 815, 859, 861, 866, 905, 912, 923], "q = (1/2, 0, 1/2)": [95, 114, 118, 129, 139, 151, 156, 185, 207, 211, 222, 232, 255, 262, 265, 287, 288, 299, 301, 331, 357, 358, 394, 415, 418, 468, 505, 532, 769, 794, 833, 839, 859, 876, 919, 959], "q = (0, 0, 1)": [97, 97, 116, 143, 143, 165, 196, 196, 212, 213, 216, 216, 230, 258, 274, 274, 275, 299, 311, 311, 322, 323, 429, 445, 446, 446, 492, 508, 767, 767, 844, 844, 850, 896, 918, 956]}, "dispersion_cm-1": {"(ζ, 0, 0)": {"ζ = 0": [0, 0, 0, 93, 129, 129, 135, 152, 153, 215, 216, 222, 241, 255, 288, 294, 320, 320, 322, 327, 357, 373, 380, 434, 438, 451, 489, 525, 767, 826, 836, 839, 862, 891, 912, 929], "ζ = 1/2*": [69, 91, 116, 125, 161, 165, 173, 183, 195, 209, 215, 220, 225, 239, 250, 280, 296, 298, 307, 316, 335, 367, 417, 427, 444, 464, 493, 522, 767, 797, 842, 857, 874, 881, 920, 938], "ζ = 1": [97, 97, 116, 143, 143, 165, 196, 196, 212, 213, 216, 216, 230, 258, 274, 274, 275, 299, 311, 311, 322, 323, 429, 445, 446, 446, 492, 508, 767, 767, 844, 844, 850, 896, 918, 956]}, "(ζ, ζ, 0)": {"ζ = 0": [0, 0, 0, 93, 129, 129, 135, 152, 153, 215, 216, 222, 241, 255, 288, 294, 320, 320, 322, 327, 357, 373, 380, 434, 438, 451, 489, 525, 767, 826, 836, 839, 862, 891, 912, 929], "ζ = 1/4*": [65, 74, 112, 114, 132, 154, 158, 163, 175, 210, 213, 223, 230, 242, 277, 293, 301, 303, 308, 324, 340, 385, 406, 410, 438, 479, 482, 525, 765, 820, 840, 858, 862, 898, 912, 928], "ζ = 1/2": [90, 123, 139, 148, 168, 176, 178, 183, 193, 201, 211, 215, 222, 244, 250, 266, 271, 301, 305, 306, 348, 378, 400, 430, 445, 461, 501, 523, 763, 815, 859, 861, 866, 905, 912, 923]}, "(0, 0, ζ)": {"ζ = 0": [0, 0, 0, 93, 129, 129, 152, 152, 165, 215, 216, 216, 222, 267, 288, 288, 320, 320, 327, 327, 357, 373, 377, 434, 434, 489, 499, 526, 767, 767, 839, 839, 862, 872, 929, 947], "ζ = 1/2*": [87, 87, 127, 127, 137, 137, 138, 170, 193, 225, 225, 231, 234, 243, 281, 281, 315, 323, 323, 331, 354, 354, 382, 415, 415, 475, 500, 526, 769, 769, 838, 839, 853, 866, 919, 969], "ζ = 1": [97, 97, 116, 143, 143, 165, 196, 196, 212, 213, 216, 216, 230, 258, 274, 274, 275, 299, 311, 311, 322, 323, 429, 445, 446, 446, 492, 508, 767, 767, 844, 844, 850, 896, 918, 956]}}, "density_of_states": {"bin_width_cm-1": 50, "percent_of_modes": [0, 3, 10, 11, 13, 11, 10, 3, 7, 4, 4, 0, 0, 0, 0, 4, 6, 7, 4, 1]}, "mean_frequency_cm-1": 403, "mean_frequency_by_element_cm-1": {"Fe": 189, "Sc": 278, "As": 334, "O": 463}, "debye_temperature_of_the_mean_frequency_K": 773, "widest_gap_cm-1": 231, "branch_groups": [{"branches": 28, "range_cm-1": [0, 532], "kinetic_energy_percent": {"O": 61, "As": 18, "Fe": 11, "Sc": 11}}, {"branches": 8, "range_cm-1": [763, 969], "kinetic_energy_percent": {"O": 88, "As": 12}}], "zero_point_energy_meV_per_atom": 75.0, "vibrational_free_energy_meV_per_atom": {"50 K": 75, "100 K": 74, "200 K": 66, "298 K": 50, "600 K": -31, "1000 K": -193}, "vibrational_entropy_J_per_K_mol_atoms": {"50 K": 0.8, "100 K": 4.0, "200 K": 11.7, "298 K": 18.2, "600 K": 32.6, "1000 K": 44.5}, "isochoric_heat_capacity_J_per_K_mol_atoms": {"50 K": 2.3, "100 K": 7.5, "200 K": 14.5, "298 K": 18.1, "600 K": 22.5, "1000 K": 24.0}, "isochoric_specific_heat_at_298_K_J_per_g_K": 0.574, "mean_on_site_force_constant_N_per_m": {"Fe": 146, "Sc": 233, "As": 771, "O": 274}, "rms_displacement_along_one_axis_at_298_K_Å": {"Fe": 0.079, "Sc": 0.065, "As": 0.061, "O": 0.09}, "rms_displacement_along_one_axis_at_0_K_Å": {"Fe": 0.044, "Sc": 0.04, "As": 0.033, "O": 0.059}, "rms_displacement_by_axis_at_298_K_Å": {"Fe": {"c": 0.086, "perpendicular to c": 0.076}, "Sc": {"c": 0.065, "perpendicular to c": 0.065}, "As": {"c": 0.053, "perpendicular to c": 0.065}, "O": {"c": 0.079, "perpendicular to c": 0.095}}}, "structure": {"cell": {"a": 6.626, "c": 6.107}, "sites": [["Fe", "2a", 0, 0, 0], ["Sc", "2c", 0, 0.5, 0.25], ["As", "2b", 0, 0, 0.5], ["As", "2d", 0, 0.5, 0.75], ["O", "8i", 0.1871, 0, 0.6855], ["O", "8i", 0.3095, 0, 0.0656]], "relaxed_in": "r²SCAN+U (U = 2.5 eV on Fe)", "starting_structure": "a calculated one from the Alexandria database"}, "ground_state": {"method": "r²SCAN+U", "program": "dft", "energy_above_hull_meV_per_atom": 54, "magnetic_order": "antiferromagnetic"}, "notes_on_the_results": {"notes": ["The zone's boundary is listed only where a wave doubles the cell. The softest mode there has 62% of its kinetic energy on Fe, 21% on As and 16% on O. Fe moves furthest.", "The forces are those of its calculated antiferromagnetic order at 0 K."]}, "run_times": {"this_property": ["r²SCAN+U single point (24 atoms, 64 k-points, spin-polarised): 65 s on 4 vCPUs (AMD EPYC).", "r²SCAN+U single point, 86 runs (spin-polarised): from 24 s (24 atoms, 64 k-points) to 67 s (48 atoms, 32 k-points) on 16 vCPUs, summing to 64 min.", "PBEsol+U single point (24 atoms, 32 k-points, spin-polarised): 22 s on 4 vCPUs (AMD EPYC).", "PBEsol+U single point (24 atoms, 144 k-points, spin-polarised): 27 s on 16 vCPUs (Intel Xeon).", "PBEsol+U relaxation (24 atoms, 32 k-points, spin-polarised, 6 steps): 14 s on 16 vCPUs (AMD EPYC).", "PBEsol+U single point with band energies, 2 runs (24 atoms, 144 k-points, spin-polarised): 26 s (bands at 12 k-points) and 41 s (bands at 64 k-points) on 16 vCPUs (AMD EPYC).", "PBEsol+U DFPT permittivity and Born charges with their ground state (24 atoms, 48 k-points, further k-points of its own for the field's response, spin-polarised): 49 s on 16 vCPUs (AMD EPYC).", "phonopy, phonon spectrum and thermal properties from given force constants (12 atoms): 4 s on 4 vCPUs (AMD EPYC).", "phonopy, phonon density of states from given force constants (12 atoms): 3 s on 4 vCPUs (AMD EPYC).", "phonopy, phonon dispersion from given force constants (12 atoms): 1 s on 4 vCPUs (AMD EPYC).", "Together these used 18 vCPU-hours."]}}